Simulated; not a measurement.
{"property": "capture of carriers at a defect's level", "host": "Hf₀.₅Zr₀.₅O₂ in hafnia's polar orthorhombic form, with Hf and Zr in alternate (001) planes", "formula": "HfZrO4", "space_group": "Pc", "defect": "Mg on a site of Hf next to Mg on a site of Hf", "symbol": "Mg_Hf–Mg_Hf", "level": "(-2/-3)", "series": ["Capture at the levels of Mg_Hf–Mg_Hf in Hf₀.₅Zr₀.₅O₂ in hafnia's polar orthorhombic form, with Hf and Zr in alternate (001) planes", "Capture at the (-2/-3) level of Mg_Hf in Hf₀.₅Zr₀.₅O₂ in hafnia's polar orthorhombic form, with Hf and Zr in alternate (001) planes, alone and with a neighbouring defect"], "method": "Every value is calculated by DFT, and not measured, in our plane-wave PAW DFT code. Each is under its method's name: the screened hybrid HSE06; DD-r²SCAN, which is r²SCAN with a share of 1/ε∞ = 0.205 of unscreened exact exchange; the middle-range hybrid HISS; or plain r²SCAN, whose gap is too narrow. The cell has 144 sites, on r²SCAN's lattice, with one mean-value k-point and smooth cutoffs centred on 510 eV (HSE06 and HISS) and 540 eV (DD-r²SCAN and r²SCAN). Each charge's start came from a search of many sites, shapes and spins in r²SCAN and HSE06, on an earlier build. HSE06 relaxed those starts. To find two states that a downhill path joins, one charge's structure is then given the other charge and relaxed. Each method relaxed both states at those spins, and followed each along the line through the minima, with closed shells kept unpolarised. Lower electronic states were searched for at both minima's structures, and not at the other points. The points take a looser SCF tolerance than the default, which moved a test's energy by under 0.2 meV. Where the carrier leaves its orbital on the defect, the difference of the two curves is extended as a straight line. Levels have Kumagai and Oba's correction (Phys. Rev. B 89, 195205), and count from that method's own band edges. The ions beyond the cell are added, as a second vibration that a point charge displaces, to the relaxation energies, Huang–Rhys factors, light, barriers and cross-sections. Cross-sections follow Alkauskas, Yan and Van de Walle (Phys. Rev. B 90, 075202), on each method's anharmonic curves. All take HSE06's electron–phonon coupling with the bands within 26 meV of the edge, uncorrected for the cell's charge, and a point charge's Sommerfeld factor at HSE06's harmonic mean mass. That analysis is by our own code. There is no spin–orbit coupling, dispersion term, vibrational entropy or narrowing of the gap by vibrations.", "lab_check": {"result": "This kind missed most of the marks that were set before it was compared with measurements. Only its levels passed. The figures are HSE06's, mostly for Si, Ge and GaN, and no gate oxide or silicon nitride was checked.", "levels": "Passed in HSE06 and DD-r²SCAN, and missed in the other two. 55 of 57 were found, and missed by 0.13 eV on average (10% of the gap), and by up to 0.67. DD-r²SCAN's missed by 0.13, HISS's by 0.18 and r²SCAN's by 0.28. Differences within a host missed by 0.14 eV, which is 90% of their mean size, though those over 0.2 eV had the right sign in 93% of pairs. The only three in oxides (Ga₂O₃ and ZnO) were all about 0.4 eV too shallow (34 to 71% of their depth). HSE06's gaps of GaN and AlN are 8% too narrow, and the other hybrids' 5 to 16% too wide. Oxides' gaps may be further off.", "relaxation_energies": "Missed. 20 were too large by 0.17 eV on average (53% of the measured mean), as an offset and not a factor, and the other hybrids' were larger still. In GaN about 0.07 eV of that comes from how the measured ones are defined. Changes within a host were good to 28%, and those over 0.1 eV had the right sign in 96% of pairs. Ten phonon energies were 37% too low, largely as they leave out the ions beyond the cell.", "light": "Missed. All 16 energies were too low, by 0.45 eV on average (17%; DD-r²SCAN's missed by 12% and HISS's by 11%) and by up to 1.3 in ZnO, though changes over 0.2 eV within a host all had the right sign. Ten widths in GaN were within 11% on average, but their order was unreliable.", "cross_sections": "Missed badly. 30 of 44 got a value. The 16 that release under three times their relaxation energy were off by a median factor of 10, and by up to 10⁵. The other 14 were off by a median factor of about 6,000, and by up to 10¹⁰ or more, nearly all too low, as were all 7 at attractive centres.", "barriers": "Missed. The cross-sections' own had a value for only 11, which missed by 0.02 eV on average, or as much as their size. Of the 16 classical barriers on the curves, 8 were under 0.1 eV, and the rest were 0.12 to 2.3 eV. So a high barrier or a small cross-section here doesn't show that the real capture is slow."}, "known_error": "A random sample, of 69 levels of 25 defects, was repeated in HSE06 in a cell about twice as large, at one k-point. In gaps over 2 eV the levels moved by 0.3% of the gap on average, the relaxation energies by 1.5% of their mean and the barriers by 5% of theirs. In narrower gaps those were 1.3%, 7% and 27%, the last mostly in a few cases. Cross-sections typically moved under twofold, but at worst by over 10⁵ (in Ge). By the later, fuller set of those repeats, about one in nine distances between the minima, and one in seven Huang–Rhys factors, moved by 10% or more. Searching 26 crossings in all coordinates changed their barriers by about 20% of their mean, and lowered 5 by over 0.1 eV. In a small cell, VASP's HSE06 repeated 172 sums of the two relaxation energies to 0.3% of their mean in the wider gaps, and to 0.5% in the narrower. In one more it ended in another electronic state, and was 55% higher. A barrier that rests on an extended curve is rough. Searching 61 defects again, with three times the random moves, found a lower state at 7 of their 183 stable charges (4%).", "definitions": "Q is the mass-weighted distance along the straight line from the higher charge's minimum (x = 0) to the lower's (x = 1). A charge's relaxation energy is its energy at the other's structure above its own minimum. Its phonon energy is from the cell's curvature along Q about that minimum, and its Huang–Rhys factor counts the phonons in its relaxation. A barrier on the curves is the least classical energy at which the two states meet, with the carrier at its band's edge. Tunnelling or a crossing off the line can make a real activation energy far lower, and a repulsive centre's field adds to it. Marcus's is (released − λ)²/4λ, for the mean relaxation energy λ, where the two are within twofold. A capture is inverted if it releases more than the final charge's relaxation energy. Light's energies are vertical ones, between the level and that band's edge. They're given where they lie in the gap and both charges keep the carrier on the defect, and don't show that it glows. A width is at half height, for a Gaussian. It takes one vibration along the line for all those in the cell, and so is narrower than they would give wherever soft and stiff ones both take part. A cross-section is for direct capture by many phonons alone, into one final structure, and is the coefficient over √(3kT/m), with the density-of-states mass. It leaves out capture through excited or hydrogen-like states, other vibrations, Auger capture and light, so a real one can be far larger. The carrier is taken to be in its band, though many oxides trap holes by themselves. A host's atom between the sites, with an empty site beside it, has sometimes just swung aside by about 1 Å, with its bonds whole. A small v is a vacancy.", "notes_with_values_in_HSE06_unless_they_name_another_method": ["In this host HSE06 traps a hole with no defect, about 0.35 eV from its band's edge. So a defect binds one only by as much as its level is deeper than that.", "Some of these results are doubtful; see the notes after them."], "band_gap_eV": {"HSE06": 5.62, "DD-r²SCAN": 6.33, "HISS": 6.49, "r²SCAN": 4.47}, "level_above_valence_band_eV": {"HSE06": 2.31, "DD-r²SCAN": 2.42, "HISS": 2.81, "r²SCAN": 1.28}, "distance_between_the_minima_u½Å": {"HSE06": 5.59, "DD-r²SCAN": 5.55, "HISS": 5.62, "r²SCAN": 5.47}, "longest_move_of_an_atom_Å": {"HSE06": 0.98, "DD-r²SCAN": 0.97, "HISS": 1.0, "r²SCAN": 0.94}, "part_of_each_relaxation_energy_from_ions_beyond_the_cell_eV": 0.29, "states": [{"charge": -2, "net_spin_μB": 0, "structure_in_HSE06": "One Mg lies on a 7-fold site of Hf, with 6 O at 2.00 to 2.35 Å. One Mg lies 0.31 Å from a 7-fold site of Hf, with 7 O at 1.97 to 2.37 Å. One O lies between the sites, with 1 O at 1.46 Å, 1 Mg at 1.97 Å and 1 Zr at 2.21 Å. A 3-fold site of O is empty, 2.32 Å from the Mg, 2.31 Å from the Mg and 1.01 Å from the O.", "relaxation_is_a_rough_one_from_an_extended_curve_in": "r²SCAN", "relaxation_energy_eV": {"HSE06": 3.09, "DD-r²SCAN": 3.17, "HISS": 3.92, "r²SCAN": 1.97}, "phonon_energy_meV": {"HSE06": 79, "DD-r²SCAN": 79, "HISS": 87, "r²SCAN": 70}, "Huang_Rhys_factor": {"HSE06": 39.0, "DD-r²SCAN": 40.0, "HISS": 45.0, "r²SCAN": 27.0}}, {"charge": -3, "net_spin_μB": 1, "structure_in_HSE06": "One Mg lies on a 7-fold site of Hf, with 7 O at 2.06 to 2.55 Å. One Mg lies on a 7-fold site of Hf, with 7 O at 2.08 to 2.53 Å. Those two atoms are 3.83 Å apart.", "relaxation_is_a_rough_one_from_an_extended_curve_in": "HSE06, DD-r²SCAN, HISS and r²SCAN", "relaxation_energy_eV": {"HSE06": 4.16, "DD-r²SCAN": 4.39, "HISS": 4.76, "r²SCAN": 3.82}, "phonon_energy_meV": {"HSE06": 28, "DD-r²SCAN": 30, "HISS": 31, "r²SCAN": 26}, "Huang_Rhys_factor": {"HSE06": 140.0, "DD-r²SCAN": 140.0, "HISS": 150.0, "r²SCAN": 140.0}}], "electron_capture": {"reaction": "Mg_Hf–Mg_Hf(-2) + e⁻ → Mg_Hf–Mg_Hf(-3)", "centre": "repulsive", "energy_released_eV": {"HSE06": 3.31, "DD-r²SCAN": 3.91, "HISS": 3.68, "r²SCAN": 3.18}, "barrier_rests_on_an_extended_curve_in": "HSE06, DD-r²SCAN, HISS and r²SCAN", "barrier_on_the_curves_eV": {"HSE06": 0.07, "DD-r²SCAN": 0.02, "r²SCAN": 0.04}, "Marcus's_barrier_eV": {"HSE06": 0.01, "DD-r²SCAN": 0.0, "HISS": 0.02, "r²SCAN": 0.01}, "no_cross_section": "No usable electron–phonon coupling was obtained."}, "hole_capture": {"reaction": "Mg_Hf–Mg_Hf(-3) + h⁺ → Mg_Hf–Mg_Hf(-2)", "centre": "attractive", "energy_released_eV": {"HSE06": 2.31, "DD-r²SCAN": 2.42, "HISS": 2.81, "r²SCAN": 1.28}, "Marcus's_barrier_eV": {"HSE06": 0.12, "DD-r²SCAN": 0.12, "HISS": 0.13, "r²SCAN": 0.22}, "no_cross_section": "No usable electron–phonon coupling was obtained."}, "agreement_between_methods": {"the_level_lies": {"in the gap's lower half": "HSE06, DD-r²SCAN, HISS and r²SCAN"}, "the_lower_barrier_on_the_curves_is": {"the electron's": "HSE06, DD-r²SCAN, HISS and r²SCAN"}, "the_electron's_capture_is": {"not inverted": "HSE06, DD-r²SCAN, HISS and r²SCAN"}, "the_hole's_capture_is": {"not inverted": "HSE06, DD-r²SCAN, HISS and r²SCAN"}, "range_of_λ_among_the_hybrids_as_percent_of_its_mean": 18}, "atoms_in_HSE06": {"orbital_that_takes_the_carrier": "By Löwdin's projections at x = 0.44 and one k-point, which can make like atoms differ, it has 50% on O1 (mostly p) and 34% on O2 (mostly p), and 2% on the half of the atoms that is furthest from the defect.", "bonds_and_near_distances_that_change_most_Å_from_-2_to_-3": ["O2–O1 1.458 → 2.661", "Mg1–O1 3.286 → 2.232", "Zr1–O2 2.909 → 3.227", "Zr2–O2 2.291 → 2.078", "O12–Mg1 2.354 → 2.553", "O2–Mg2 2.342 → 2.158"], "columns": "atom | place at x = 0, in Å from the defect's middle | move to x = 1, in Å | moments at x = 0 and 1, in μB | Bader charges likewise", "nearest_atoms": ["Mg1 | -1.88 -1.33 0.44 | 0.16 0.07 0.02 | 0.00 0.01 | 1.77 1.77", "Mg2 | 0.90 1.65 0.50 | 0.09 -0.20 -0.06 | 0.00 0.01 | 1.77 1.77", "O1 | 0.98 -0.04 -0.53 | -0.96 -0.13 0.10 | 0.00 0.81 | -0.76 -0.90", "O2 | 2.42 0.19 -0.54 | 0.21 0.16 0.10 | 0.00 0.04 | -0.81 -1.39", "O3 | -0.52 2.46 1.60 | 0.02 -0.04 -0.04 | 0.00 0.00 | -1.43 -1.42", "O4 | -3.19 -2.31 1.59 | 0.04 0.02 -0.03 | 0.00 0.00 | -1.42 -1.42", "O5 | -2.57 0.38 -0.43 | -0.02 0.01 0.00 | 0.00 0.06 | -1.43 -1.40", "O6 | 2.17 2.82 1.61 | 0.01 -0.03 0.00 | 0.00 0.00 | -1.43 -1.41", "O7 | -1.18 -0.28 2.14 | -0.03 -0.03 0.14 | 0.00 0.00 | -1.39 -1.38", "O8 | 2.01 2.77 -0.99 | -0.01 0.05 0.01 | 0.00 0.00 | -1.43 -1.42", "O9 | -0.63 -2.45 -0.95 | -0.01 -0.21 -0.04 | 0.00 0.00 | -1.44 -1.42", "O10 | 1.45 0.42 2.25 | 0.00 -0.04 -0.03 | 0.00 0.01 | -1.38 -1.39", "Zr1 | 0.66 -1.32 -2.30 | -0.11 0.00 0.03 | 0.00 0.01 | 2.73 2.73", "O11 | -0.50 -2.71 1.61 | 0.02 0.04 -0.01 | 0.00 0.00 | -1.40 -1.41", "O12 | -3.41 -2.38 -1.00 | -0.02 -0.03 -0.03 | 0.00 0.00 | -1.38 -1.37", "Hf1 | 3.56 -1.41 0.32 | -0.05 0.14 -0.03 | 0.00 0.00 | 2.77 2.76", "Zr2 | 3.18 1.46 -2.30 | -0.03 -0.08 0.12 | 0.00 0.00 | 2.73 2.73"]}, "curves_in_HSE06": {"columns": "x | Q in u½Å | the cell's energy in eV above its own minimum, of Mg_Hf–Mg_Hf(-2) | of Mg_Hf–Mg_Hf(-3). Brackets mark a point that the curve leaves out, as one charge's electrons are changing their state there or before it, and a dash one that wasn't obtained.", "points": ["-0.27 | -1.50 | 2.665 | –", "-0.21 | -1.19 | 1.453 | –", "-0.15 | -0.85 | 0.635 | –", "-0.10 | -0.57 | 0.250 | (3.863)", "0.00 | 0.00 | 0.000 | (3.568)", "0.11 | 0.62 | 0.190 | 2.660", "0.22 | 1.24 | 0.609 | 1.699", "0.33 | 1.86 | 1.107 | 1.030", "0.44 | 2.48 | 1.596 | 0.604", "0.56 | 3.11 | 2.022 | 0.342", "0.67 | 3.73 | 2.354 | 0.188", "0.78 | 4.35 | 2.576 | 0.095", "0.89 | 4.97 | 2.710 | 0.030", "1.00 | 5.59 | 2.801 | 0.000", "1.26 | 7.02 | (3.065) | 0.267", "1.37 | 7.67 | (3.339) | 0.629", "1.52 | 8.52 | (4.010) | 1.459", "1.66 | 9.26 | – | 2.678"]}, "host_crystal": {"primitive_cell_Å": ["0.0000 5.0511 0.0000", "-0.0077 0.0000 5.0781", "5.2654 0.0000 -0.0080"], "supercell_matrix": [[-2, 1, -1], [1, -2, -1], [-1, -2, 1]], "nearest_image_Å": 12.5, "means_over_directions_in_r²SCAN": {"optical_permittivity": 4.88, "static_permittivity": 23.6, "mean_longitudinal_optical_phonon_meV": 83}, "masses_of_one_band_and_valley_in_HSE06": {"electron": {"density_of_states": 1.8, "harmonic_mean": 1.8}, "hole": {"density_of_states": 2.5, "harmonic_mean": 1.7}}}, "notes_on_the_results": {"notes_with_values_in_HSE06_unless_they_name_another_method": ["At the other charge's structure Mg_Hf–Mg_Hf(-2) has a lower electronic state than the one whose values are given: by 0.83 eV in HSE06 (net spin 2 μB), 1.07 eV in DD-r²SCAN (net spin 2 μB) and 1.40 eV in HISS (net spin 2 μB).", "Mg_Hf–Mg_Hf(-3) is never the lowest charge (a negative U), by at least 0.30 eV: -2 and -4 are equal at 2.01 eV from the valence band's edge.", "In HSE06, DD-r²SCAN, HISS and r²SCAN an atom moves by over 0.6 Å, so one straight vibration describes the change only roughly."]}, "run_times": ["HSE06 relaxation and search for lower electronic states in our DFT code, 3 runs (144 atoms): 35 to 57 s each on one H100.", "HSE06 in our DFT code: both charges' relaxations, the points of both curves, and the searches for lower electronic states (144 atoms): 396 s on one H100.", "HSE06 relaxation of the perfect supercell, and band edges in the primitive cell, in our DFT code (144 atoms): 24 s on one H200.", "DD-r²SCAN in our DFT code: both charges' relaxations, the points of both curves, and the searches for lower electronic states (144 atoms): 428 s on one H100.", "DD-r²SCAN relaxation of the perfect supercell, and band edges in the primitive cell, in our DFT code (144 atoms): 24 s on one H200.", "HISS in our DFT code: both charges' relaxations, the points of both curves, and the searches for lower electronic states (144 atoms): 714 s on one H100.", "HISS relaxation of the perfect supercell, and band edges in the primitive cell, in our DFT code (144 atoms): 34 s on one H200.", "r²SCAN in our DFT code: both charges' relaxations, the points of both curves, and the searches for lower electronic states (144 atoms): 1,077 s on 32 vCPUs (Intel Xeon 6975P-C).", "r²SCAN relaxation of the perfect supercell, and band edges in the primitive cell, in our DFT code (144 atoms): 17 s on 32 vCPUs (AMD EPYC)."]}